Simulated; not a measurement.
{"formula": "Na2W4O13", "space_group": "C2/m", "property": "relaxed structure and formation energy", "method": {"name": "r²SCAN", "program": "our DFT code", "known_error": "On oxides and halides in our tests, it missed measured formation enthalpies by 0.07 eV per atom and volumes by 1% on average. Its competing phases and elements may have used any of our builds. Put on one zero, their energies agreed within 0.13 meV per atom in nine of ten, but about one magnetic run in fifty ended in another state."}, "notes": ["A learned potential took the relaxation's first steps, and DFT finished it. No distortion of lower symmetry was looked for, except any that an order of spins or orbitals brings, so the crystal may be unstable against one.", "The values with spin–orbit coupling rest on a further run, with no atom moved. All the others leave it out. In our tests on six compounds, our DFT code and VASP differed by 0.01 eV per atom on average in the coupling's effect on the formation energy.", "The hull is built from a list of measured and predicted phases of these elements, in the same method. Most of those were relaxed by a learned potential and then loosely by DFT, which in a few left the potential's cell as it was.", "In our tests the cohesive energies of 22 transition metals missed by 0.4 eV per atom on average, and a compound carries its elements' errors in proportion.", "A label such as W1 counts that element's sites, in the structure's order.", "The formation energy is relative to bcc Na, bcc W and O₂ molecules.", "The gap in r²SCAN is typically 20 to 30% too narrow, by our tests."], "values": {"formation_energy_eV_per_atom": -2.327, "energy_above_hull_meV_per_atom": 6, "cohesive_energy_eV_per_atom": 6.06, "band_gap_eV": 1.69, "gap_is_direct": false, "least_direct_gap_eV": 2.46, "density_g_per_cm3": 6.29, "volume_Å3_per_atom": 13.74, "magnetic_order": "none", "formation_energy_with_spin_orbit_eV_per_atom": -2.315, "band_gap_with_spin_orbit_eV": 1.68, "least_direct_gap_with_spin_orbit_eV": 2.44, "dimensions_of_bonding": 3, "is_polar": false, "nearest_neighbours_Å": {"W–O": 1.73, "Na–O": 2.33}, "neighbours": {"Na": "6 O at 2.33 to 2.71 Å [distorted NaO₆ trigonal prism]", "W1 and W2": "6 O (5 at 1.73 to 1.95 and 1 at 2.21 to 2.35 Å) [WO₆ octahedron, uneven bonds, angles 71 to 106°]", "O1, O6 and O7": "2 W at 1.90 to 1.91 Å (167 to 180° apart)", "O2": "3 W (1 at 1.85, 1 at 2.21 and 1 at 2.35 Å)", "O3": "2 W at 1.92 and 1.95 Å (119° apart) and 1 Na at 2.33 Å", "O4": "1 W at 1.74 Å and 3 Na (2 at 2.46 and 1 at 2.71 Å)", "O5": "1 W at 1.73 Å and 2 Na at 2.42 Å"}, "shortest_distances_of_other_pairs_Å": {"W–W": 3.32, "Na–W": 3.4, "Na–Na": 3.78}, "lowest_mixture_of_other_formulas": [{"formula": "Na2W2O7", "space_group": "Cmce", "share_of_atoms": 0.579, "formation_energy_eV_per_atom": -2.338, "structure_is_from": "the Materials Project"}, {"formula": "WO3", "space_group": "Pbcn", "share_of_atoms": 0.421, "formation_energy_eV_per_atom": -2.313, "structure_is_from": "the Materials Project"}], "energy_above_that_mixture_meV_per_atom": 0}, "measured": ["Measured on Na2W4O13 (P-1): band gap 3.1 eV.", "Measured on Na2W4O13 (P-1): formation enthalpy -4311 kJ/mol, or -2.352 eV/atom.", "Measured on Na2W4O13 (P-1): formation enthalpy -4311 kJ/mol.", "Measured on Na2W4O13 (P-1): formation enthalpy -4146 kJ/mol."], "structure": {"cell": {"a": 16.527, "b": 3.776, "c": 8.414, "beta": 96.15}, "sites": [["Na", "4i", 0.2877, 0, 0.8072], ["W", "4i", 0.0877, 0, 0.8704], ["W", "4i", 0.0984, 0, 0.4759], ["O", "2a", 0, 0, 0], ["O", "4i", -0.0011, 0, 0.6551], ["O", "4i", 0.1526, 0, 0.6937], ["O", "4i", 0.1722, 0, 0.0132], ["O", "4i", 0.1749, 0, 0.3499], ["O", "4i", 0.4057, 0, 0.5028], ["O", "4i", 0.4234, 0, 0.1442]], "relaxed_in": "r²SCAN", "before_relaxation": {"source": "a calculated one from the Materials Project", "space_group": "C2/m", "cell": {"a": 16.968, "b": 3.852, "c": 8.535, "beta": 96.47}, "sites": [["Na", "4i", 0.2885, 0, 0.8057], ["W", "4i", 0.0859, 0, 0.8684], ["W", "4i", 0.0968, 0, 0.4799], ["O", "2a", 0, 0, 0], ["O", "4i", 0.003, 0, 0.654], ["O", "4i", 0.1539, 0, 0.6933], ["O", "4i", 0.1703, 0, 0.0135], ["O", "4i", 0.172, 0, 0.3507], ["O", "4i", 0.4079, 0, 0.5076], ["O", "4i", 0.4229, 0, 0.1437]]}}, "notes_on_the_results": {"notes": ["Through its 6 O, Na shares edges with 4 Na and 1 W, and corners with 5 W. Through its 6 O, W1 shares edges with 1 Na and 1 W, and corners with 2 Na and 4 W (W–O–W 162 to 180°). Through its 6 O, W2 shares edges with 2 W, and corners with 3 Na and 3 W (W–O–W 162 to 168°).", "The crystal lies 6 meV per atom above another structure of this formula, one from the Materials Project in space group P-1. That structure has a formation energy of −2.333 eV per atom and 13.8 Å³ per atom, and is listed with 19 atoms in its primitive cell. On its own mesh of k-points, that structure's gap is 2.3 eV in r²SCAN.", "No moments survive from a start with parallel spins.", "The band gap is indirect, from the zone-boundary point k = (0.5, 0.5, −0.5) to Γ. The least direct gap lies at Γ. Here k is in the reciprocal axes of the conventional cell."]}, "run_times": {"relaxation_and_ground_state": ["The learned potential PET-MAD, first guess at the structure, which DFT may not use (19 atoms): 15 s on 4 vCPUs (AMD EPYC).", "Our DFT code, r²SCAN single point, 2 runs (19 atoms): 7 s (24 k-points) and 16 s (36 k-points, spin-polarised) on 4 vCPUs (AMD EPYC).", "Our DFT code, r²SCAN single point (19 atoms, 160 k-points): 9 s on 16 vCPUs (AMD EPYC).", "Our DFT code, r²SCAN relaxation (19 atoms, 36 k-points, 9 steps): 11 s on 16 vCPUs (AMD EPYC).", "Our DFT code, r²SCAN single point with band energies (19 atoms, 36 k-points, bands at 61 k-points): 9 s on 16 vCPUs (AMD EPYC).", "Our DFT code, r²SCAN single point with band energies (19 atoms, 36 k-points, bands at 13 k-points): 13 s on 4 vCPUs (AMD EPYC).", "Our DFT code, r²SCAN+SOC single point with band energies (19 atoms, 24 k-points, bands at 12 k-points): 10 s on 16 vCPUs (AMD EPYC).", "Together these used 14 vCPU-minutes."]}}